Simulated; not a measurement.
{"formula": "Y2C", "space_group": "R-3m", "property": "dilute substitutional solute", "of": {"solute": "Si"}, "method": {"name": "r²SCAN+rVV10 supercell, relaxed in a fixed cell and corrected for its strain", "program": "dft", "known_error": "In pure non-magnetic metals, plain r²SCAN missed 22 measured heats of solution by 0.13 eV on average and up to 0.5, 32 changes of volume by 0.6 Å³ and up to 3.8, with transition metals' the worst, and 18 bindings with a vacancy by 0.07 eV and up to 0.2, and all three heats at saturation were 0.3 to 0.7 eV too high; no compound was checked; no magnet was checked in this functional."}, "notes": ["One atom of Si took the place of one of C or Y in a ferromagnetic supercell of 48 atoms that repeats every 10.3 Å, and the atoms were relaxed in the fixed cell. Each of two unlike sites was calculated.", "No site between the atoms was calculated. Each relaxation kept its starting symmetry, so a lower form with less would have been missed. Zero-point motion and the entropy of vibrations are left out."], "caution": "The crystal's structure or ground state is in some doubt; see the notes after the results.", "structure": {"cell": {"a": 3.609, "c": 18.311}, "sites": [["Y", "6c", 0, 0, 0.2601], ["C", "3a", 0, 0, 0]], "relaxed_in": "r²SCAN+rVV10", "starting_structure": "a measured one from the Crystallography Open Database"}, "values": {"replaces": "C", "heat_of_solution_from_its_element_eV": -0.41, "chemical_potential_of_the_replaced_atom_for_that_heat_from_its_element_eV": -1.28, "heat_of_solution_at_saturation_eV": 1.72, "change_of_volume_Å3_per_solute_atom": 17.3}, "ground_state": {"method": "r²SCAN+rVV10", "program": "dft", "energy_above_hull_meV_per_atom": 0, "magnetic_order": "ferromagnetic"}, "notes_on_the_results": {"notes": ["Its heat of solution on C is −0.41 eV, counted from Si (space group Fd-3m), so dissolving it gives off heat. That is for the growth of the host that favours the solute most, with a chemical potential, counted from the element at 0 K, of −1.28 eV for C, in equilibrium with elemental Y. It would be 1.02 eV on Y, in the growth that favours each. So those differences aren't site preferences. In a growth in which the host is poorest in C, the Si prefers the site of C to that of Y by 1.76 eV. In a growth in which the host is poorest in Y, the Si prefers the site of C to that of Y by 0.78 eV. At saturation the heat on C is 1.72 eV, with chemical potentials, counted from the elements at 0 K, of −2.14 eV for Si and −1.28 eV for C, in equilibrium with elemental Y and solid Y₅Si₃ from the Materials Project. The higher that is, the less dissolves.", "Relaxing moves the nearest atoms: 6 Y by 0.23 Å outwards on average. By the cell's stress and the host's bulk modulus, each atom of Si would swell the crystal by 17.3 Å³, or 76% of a mean atom's volume. For the fixed cell's strain, 0.05 eV has been taken off its energy there. For so large a misfit, larger cells changed the heats by up to 0.2 eV in our tests. The Si has next to no moment. It leaves the crystal's net moment as it is.", "The remaining notes are on the crystal's structure and ground state.", "Learned potentials relaxed some other structures of this formula and put them higher, and DFT didn't calculate them, so one may still be lower.", "DFT often gives a metal weak moments that the real one lacks, so this one's may not be real."]}, "run_times": {"this_property": ["Choice of a supercell: 3 s on 16 vCPUs (AMD EPYC).", "r²SCAN+rVV10 single point, 3 runs (3 atoms, 2,048 k-points, spin-polarised): 19 to 20 s each on 4 vCPUs (AMD EPYC), summing to 58 s.", "r²SCAN+rVV10 single point, 2 runs (48 atoms, 128 k-points, spin-polarised): 3.9 to 7.0 min each on 16 vCPUs (AMD EPYC).", "r²SCAN+rVV10 relaxation in a fixed cell, 4 runs (48 atoms, 3×3×3 k-mesh, spin-polarised): from 66 s to 3.4 min (both of those: 5 steps) on 16 vCPUs (AMD EPYC), summing to 8.6 min.", "Together these used 5.3 vCPU-hours.", "Its runs, timed or not, include those on the perfect crystal, but not any shared ones behind its elements' energies and its competing phases."]}}